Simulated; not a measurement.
{"formula": "La2Pt2Ag3", "space_group": "C2/m", "property": "Bader charges", "method": {"name": "r²SCAN, with Bader's analysis of the density", "program": "our DFT code", "known_error": "In our tests on over 100 crystals, our DFT code's and VASP's mean charges of an element differed by 0.01 e in the median, and by about 0.3 e at most, in perchlorates, where our DFT code's match a calculation with all the electrons."}, "notes": ["A Bader charge is not an oxidation state: in a salt it's usually smaller, and in an alloy it also counts how the atoms share the space.", "Our own script averages the atoms' charges, and gives any maximum of the density on a bond between two like atoms of a non-metal or metalloid to those atoms.", "Electrons between the atoms, as in an electride, count as an atom's unless the density has a maximum there.", "The values leave out spin–orbit coupling."], "values": {"mean_charges_e": {"La": 1.55, "Pt": -1.19, "Ag": -0.24}, "mean_basin_volumes_Å3": {"La": 21.5, "Pt": 24.9, "Ag": 20.9}}, "structure": {"cell": {"a": 10.192, "b": 4.233, "c": 7.262, "beta": 97.54}, "sites": [["La", "4i", 0.3814, 0, 0.664], ["Pt", "4i", 0.0963, 0, 0.6521], ["Ag", "2a", 0, 0, 0], ["Ag", "4i", 0.309, 0, 0.1084]], "relaxed_in": "r²SCAN", "starting_structure": "a calculated one from the Alexandria database"}, "ground_state": {"method": "r²SCAN", "program": "our DFT code", "energy_above_hull_meV_per_atom": 58, "magnetic_order": "none"}, "run_times": {"this_property": ["Our DFT code, r²SCAN single point with Bader charges (7 atoms, 576 k-points): 8 s on 16 vCPUs (AMD EPYC)."]}}